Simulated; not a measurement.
{"subject": "A step of wet etching: the Si–H bond of Si–H on the dimer of a nine-atom cage cut from Si(100) and capped with H, attacked in water by H₂O₂ with F⁻, as an oxidant, with 3 further water molecules", "context": "The cluster is a free molecule that stands for one site of silicon, with no lattice to hold it. The etchant is met in buffered HF with H₂O₂. Clusters and etchants are crossed systematically, so this needn't be a workable etch, and one step's rate isn't a film's etch rate.", "cluster_smiles": "[SiH2]1[SiH]2[SiH2][SiH]3[SiH2][SiH]1[SiH2][Si:1]3([H:2])[SiH2]2", "etchant_smiles": "[OH:3][OH:4].[F-]", "numbered_atoms": "1 is the centre, 2 leaves it, and 3 or an atom like it attacks, and parts from 4. Protons on N, O, S and halogens are free to move, so the names are of the starting forms.", "total_charge": -1, "method": {"search": "A learned potential (OrbMol-v2), with a correction for the solvent that we fitted to DFT, searched at random for the complexes, intermediates and saddles, with protons passing directly or by way of the other molecules. It kept only paths on which the named etchant breaks the named bond, though a water may bind the centre too, and which leave the cluster's other bonds whole. So an attack by another of the molecules, on another bond or on a capping group may be faster. Most of that search ran on a quicker network that we taught to copy the potential, which then refined the lowest. All structures are closed shells, so no path by way of radicals, or of the solid's own electrons and holes, was searched.", "structures_and_vibrations": "B3LYP-D4 in PySCF, in a C-PCM continuum of water with SMD's radii (but at least 2 Å for metals), then converged the lowest candidates, followed each saddle downhill to both its ends by relaxations in short steps, and gave the vibrations, by differences of its forces. Its basis is def2-SVP on H to F, and def2-TZVP on heavier atoms without the main groups' f functions, with diffuse functions on N, chalcogens and halogens. Every structure, vibration and energy here is from DFT or beyond. ", "energies": "Final energies are single points by PySCF, in the def2-TZVPD basis with density fitting, in SMD's continuum of water at 25 °C, with SMD18's radii for Br and I and at least 2 Å for each metal. Elements past Kr have def2's scalar-relativistic core potentials, and there is no other relativity, no spin–orbit coupling and no counterpoise correction. The second continuum is C-PCM, with 1.2 times the van der Waals radii (1.32 Å for H, and at least 2.4 Å for metals) and no surface tensions. The values in a vacuum are on the same structures. There most ions with two or more negative charges don't bind their last electrons, which only the basis holds in. CCSD(T) is a composite estimate of its basis limit in a vacuum, with ωB97M-V's solvation energy added: Hartree–Fock in quadruple zeta, MP2's correlation extrapolated from triple and quadruple zeta (both by PySCF), and Psi4's DLPNO-CCSD(T) less its local MP2 in triple zeta, with its normal cut-offs, but for a tight one on pairs and looser ones on triples. The bases are jun-cc-pV(n+d)Z for H, B to F and Al to Cl, cc-pwCVnZ for the d block, and aug-cc-pwCVnZ less its highest diffuse shell for the heavier p block, with core potentials from Cu on. The d block's outer cores and the heavier p block's d shells are correlated, and other cores are frozen. On 14 small reactions of ours, the local approximation was 0.014 eV (0.6% of their mean size) from canonical CCSD(T) on average, and at most 0.04 eV (3%), and bound every complex a little too weakly.", "charges_and_bond_orders": "Charges, Wiberg's bond orders (both in intrinsic atomic orbitals) and frontier levels are ωB97M-V's in SMD. Atoms are numbered by their lines in that point's own structure, and angles are in degrees.", "free_energies": "A free energy adds to each method's energy the zero-point and thermal terms of a rigid rotor and harmonic oscillator, with Grimme's free-rotor entropy for soft modes, at 1 mol/L. Each state is the lowest arrangement that was found for it, with no symmetry number or entropy of conformers, so values are for one bond. Changes of conformer and of hydrogen bonds, the moves of protons away from an intermediate's centre or within the reactants' and products' complexes, and a metal's uptake of water are all taken to be fast.", "barriers_and_rates": "The barrier is the largest rise in free energy along the path, from the separate reactants, their complex, or any intermediate that is reached before that rise's top. B3LYP-D4, with estimated thermal terms, judges which minima off the path are so reached. But where such a minimum seemed deep enough to raise the barrier, and its way in lay within about 30 kJ/mol of that top, ωB97M-V at 25 °C settles it for all methods. Every method's barrier is along the path that is lowest by ωB97M-V, which needn't be its own lowest. Rates are Eyring's, with no tunnelling or recrossing. The continuum is that of pure water at 25 °C at every temperature, which is a rough stand-in for a hot or concentrated bath, and its own entropy is counted in the energy. Bringing molecules together costs a gas's entropy here, so a barrier from the separate reactants probably grows too fast with temperature, by roughly 15 kJ/mol in 100 K, and these rates give no reliable activation energy."}, "known_errors": "These calculations missed their check against measurements, in every method. On 31 measured rates of molecules in water, ωB97M-V's barriers are 13 kJ/mol (17%) off on average, which is over a hundredfold in rate. It orders 49 of 53 clearly different pairs of molecules' rates rightly, but its differences are about as far off as the measured ones are large. Against 19 etch rates of Si, Ge and their compounds, each taken as one site's barrier, it's 27 kJ/mol (30%) off, and orders only 16 of 21 clear pairs rightly, so it doesn't predict selectivities. Its 22 activation energies are 30 kJ/mol (51%) too low on average. No molecule tested an oxidation, fluoride's attack on Si, or any bond of Si or Ge but Si–O, and nothing tested HfO₂, ZrO₂, a low-k film or any III–V compound but AlN. For Si–Si and Si–H bonds, ωB97M-V's barriers are 4 kJ/mol (5%) off on average against five etch rates of silicon, in baths with no oxidant. In our oxidations by peroxides, ωB97M-V is on average 14 kJ/mol (about 12% of the barrier) above CCSD(T) at 100 highest saddles whose O–O is over 1.7 Å, by up to 49, but on average level with it at 292 shorter ones. So a barrier with a long O–O is probably too high, and its choice between two mechanisms with unlike O–O lengths is unreliable. The products' complex is the lowest oxidised form that was found, which may lie further steps beyond the last saddle. In our own tests, three new searches in place of the one, with an earlier and less thorough way of following them up, moved 102 barriers by 4 kJ/mol (6%) on average, 13 of them by over 10, and by at most 26. Converging and vibrating the structures again in a triple-zeta basis on every atom moved 21 smaller cases' barriers by 1.2 kJ/mol (1.4%) on average, and by at most 4. The forces leave out the grid's response. Adding it, on a finer grid, moved 34 structures' free energies by 0.3 kJ/mol on average (0.4% of a typical barrier), and by at most 3.", "separate_reactants": {"about": "The zero of every level is the cluster alone at 1 mol/L, and the etchant together with its waters at 1 mol/L, each in the continuum. That leaves out the coming together of F⁻ and H₂O₂ from a dilute bath, whose free energy is −6 kJ/mol by ωB97M-V at 1 mol/L, from three waters round each. The etchant's waters are arranged as in a further search, for forms with fewer hydrogen bonds, whose softer vibrations lower the free energy. ", "cluster": {"centre": "Si8", "centre's_charge": 0.04, "centre's_neighbours": [{"atoms": "Si8–H21", "group": "H, which leaves", "length_ang": 1.489, "bond_order": 0.96, "charge": -0.08}, {"atoms": "Si8–Si4", "group": "SiH(Si)(Si)", "length_ang": 2.376, "bond_order": 0.98, "charge": 0.05, "angle_from_the_leaving_atom": 114}, {"atoms": "Si8–Si7", "group": "SiH₂(Si)", "length_ang": 2.353, "bond_order": 0.99, "charge": 0.24, "angle_from_the_leaving_atom": 114}, {"atoms": "Si8–Si9", "group": "SiH₂(Si)", "length_ang": 2.353, "bond_order": 0.99, "charge": 0.24, "angle_from_the_leaving_atom": 114}], "highest_filled_eV": -8.945, "lowest_empty_eV": 0.28}, "etchant_with_its_waters": {"molecules": "H₂O₂ + F⁻ + 3 H₂O", "highest_filled_eV": -10.671, "imaginary_modes_counted_as_real_per_cm": ["10i"]}}, "mechanism": "oxidation in several steps", "lowest_path_found": [{"point": "the reactants' complex", "molecules": "Si₉H₁₄ + H₂O₂ + F⁻ + 3 H₂O", "free_energy_at_25_C_kJ_per_mol": {"ωB97M-V": 36.2, "PBE0-D3(BJ)": 38.4, "r²SCAN-D4": 33.9, "LC-ωPBE-D3(BJ)": 39.5, "ωB97M-V in C-PCM": 35.2}, "energy_without_thermal_terms_by_ωB97M-V_kJ_per_mol": -35.9, "centre": "Si8", "centre's_charge": 0.06, "centre's_neighbours": [{"atoms": "Si8–H9", "group": "H, which leaves", "length_ang": 1.483, "bond_order": 0.96, "charge": -0.08}, {"atoms": "Si8–Si4", "group": "SiH(Si)(Si)", "length_ang": 2.37, "bond_order": 0.98, "charge": 0.06, "angle_from_the_leaving_atom": 115}, {"atoms": "Si8–Si7", "group": "SiH₂(Si)", "length_ang": 2.351, "bond_order": 0.99, "charge": 0.24, "angle_from_the_leaving_atom": 114}, {"atoms": "Si8–Si10", "group": "SiH₂(Si)", "length_ang": 2.355, "bond_order": 0.98, "charge": 0.23, "angle_from_the_leaving_atom": 112}]}, {"point": "saddle 1", "what": "Between the two ends of its descents, Si8–O11 forms, H30 moves from O11 to O14 and H33 moves from O14 to F13.", "unstable_mode_per_cm": "162i", "that_mode_mostly_changes": ["O11–H30", "O14–H33", "Si8–O11", "F13–H33", "O14–H30"], "free_energy_at_25_C_kJ_per_mol": {"ωB97M-V": 99.0, "PBE0-D3(BJ)": 96.8, "r²SCAN-D4": 85.3, "LC-ωPBE-D3(BJ)": 107.0, "ωB97M-V in C-PCM": 87.5}, "energy_without_thermal_terms_by_ωB97M-V_kJ_per_mol": 29.0, "centre": "Si8", "centre's_charge": 0.19, "centre's_neighbours": [{"atoms": "Si8–H9", "group": "H, which leaves", "length_ang": 1.487, "bond_order": 0.93, "charge": -0.11}, {"atoms": "Si8–Si4", "group": "SiH(Si)(Si)", "length_ang": 2.368, "bond_order": 0.96, "charge": 0.05, "angle_from_the_leaving_atom": 121}, {"atoms": "Si8–Si7", "group": "SiH₂(Si)", "length_ang": 2.405, "bond_order": 0.9, "charge": 0.14, "angle_from_the_leaving_atom": 102}, {"atoms": "Si8–Si10", "group": "SiH₂(Si)", "length_ang": 2.347, "bond_order": 0.98, "charge": 0.24, "angle_from_the_leaving_atom": 122}, {"atoms": "Si8–O11", "group": "O(O)", "length_ang": 2.364, "bond_order": 0.14, "charge": -0.51, "hydrogen_bonds_accepted": 2, "angle_from_the_leaving_atom": 73}], "other_changing_bonds": [{"atoms": "O11–H30", "length_ang": 1.383, "bond_order": 0.28}, {"atoms": "F13–H33", "length_ang": 1.085, "bond_order": 0.46}, {"atoms": "O14–H30", "length_ang": 1.085, "bond_order": 0.57}, {"atoms": "O14–H33", "length_ang": 1.281, "bond_order": 0.36}]}, {"point": "intermediate 1", "what": "an adduct", "molecules": "Si₉H₁₅O₂⁻ + HF + 3 H₂O", "free_energy_at_25_C_kJ_per_mol": {"ωB97M-V": 88.8, "PBE0-D3(BJ)": 86.7, "r²SCAN-D4": 74.6, "LC-ωPBE-D3(BJ)": 105.4, "ωB97M-V in C-PCM": 78.4}, "energy_without_thermal_terms_by_ωB97M-V_kJ_per_mol": 12.8, "centre": "Si8", "centre's_charge": 0.39, "centre's_neighbours": [{"atoms": "Si8–H9", "group": "H, which leaves", "length_ang": 1.496, "bond_order": 0.89, "charge": -0.15}, {"atoms": "Si8–Si4", "group": "SiH(Si)(Si)", "length_ang": 2.403, "bond_order": 0.89, "charge": -0.0, "angle_from_the_leaving_atom": 129}, {"atoms": "Si8–Si7", "group": "SiH₂(Si)", "length_ang": 2.499, "bond_order": 0.76, "charge": 0.05, "angle_from_the_leaving_atom": 91}, {"atoms": "Si8–Si10", "group": "SiH₂(Si)", "length_ang": 2.355, "bond_order": 0.95, "charge": 0.19, "angle_from_the_leaving_atom": 122}, {"atoms": "Si8–O12", "group": "O(O)", "length_ang": 1.904, "bond_order": 0.36, "charge": -0.56, "hydrogen_bonds_accepted": 1, "angle_from_the_leaving_atom": 90}]}, {"point": "saddle 2", "what": "Between the two ends of its descents, H9–O11 forms, Si8–H9 breaks, O11–O12 breaks and H31 moves from F13 to O12.", "unstable_mode_per_cm": "686i", "that_mode_mostly_changes": ["H9–O11", "F13–H31", "O11–O12", "O12–H31"], "free_energy_at_25_C_kJ_per_mol": {"ωB97M-V": 147.6, "PBE0-D3(BJ)": 127.8, "r²SCAN-D4": 91.6, "LC-ωPBE-D3(BJ)": 174.5, "ωB97M-V in C-PCM": 137.0}, "energy_without_thermal_terms_by_ωB97M-V_kJ_per_mol": 78.1, "centre": "Si8", "centre's_charge": 0.41, "centre's_neighbours": [{"atoms": "Si8–H9", "group": "H, which leaves", "length_ang": 1.564, "bond_order": 0.66, "charge": -0.09}, {"atoms": "Si8–Si4", "group": "SiH(Si)(Si)", "length_ang": 2.386, "bond_order": 0.92, "charge": -0.0, "angle_from_the_leaving_atom": 125}, {"atoms": "Si8–Si7", "group": "SiH₂(Si)", "length_ang": 2.366, "bond_order": 0.93, "charge": 0.18, "angle_from_the_leaving_atom": 127}, {"atoms": "Si8–Si10", "group": "SiH₂(Si)", "length_ang": 2.437, "bond_order": 0.83, "charge": 0.12, "angle_from_the_leaving_atom": 90}, {"atoms": "Si8–O11", "group": "O(O)", "length_ang": 1.807, "bond_order": 0.45, "charge": -0.55, "hydrogen_bonds_accepted": 1, "angle_from_the_leaving_atom": 62}], "other_changing_bonds": [{"atoms": "H9–O11", "length_ang": 1.761, "bond_order": 0.19}, {"atoms": "O11–O12", "length_ang": 1.687, "bond_order": 0.71}, {"atoms": "O12–H31", "length_ang": 1.133, "bond_order": 0.49}, {"atoms": "F13–H31", "length_ang": 1.225, "bond_order": 0.34}]}, {"point": "the products' complex", "molecules": "Si₉H₁₄O + F⁻ + 4 H₂O", "free_energy_at_25_C_kJ_per_mol": {"ωB97M-V": -367.2, "PBE0-D3(BJ)": -365.7, "r²SCAN-D4": -371.2, "LC-ωPBE-D3(BJ)": -363.8, "ωB97M-V in C-PCM": -369.6}, "energy_without_thermal_terms_by_ωB97M-V_kJ_per_mol": -452.0, "centre": "Si8", "centre's_charge": 0.57, "centre's_neighbours": [{"atoms": "Si8–H9", "group": "H(O), which leaves", "length_ang": 2.328, "bond_order": 0, "charge": 0.38}, {"atoms": "Si8–Si4", "group": "SiH(Si)(Si)", "length_ang": 2.389, "bond_order": 0.92, "charge": -0.02}, {"atoms": "Si8–Si7", "group": "SiH₂(Si)", "length_ang": 2.355, "bond_order": 0.96, "charge": 0.21}, {"atoms": "Si8–Si10", "group": "SiH₂(Si)", "length_ang": 2.36, "bond_order": 0.94, "charge": 0.19}, {"atoms": "Si8–O11", "group": "OH", "length_ang": 1.658, "bond_order": 0.79, "charge": -0.91, "hydrogen_bonds_accepted": 1}]}], "barrier": {"at_25_C_kJ_per_mol": {"ωB97M-V": 147.6, "PBE0-D3(BJ)": 127.8, "r²SCAN-D4": 91.6, "LC-ωPBE-D3(BJ)": 174.5, "ωB97M-V in C-PCM": 137.0}, "range_over_the_methods_kJ_per_mol": 82.9, "that_range_as_percent_of_ωB97M-V's_barrier": 56, "by_ωB97M-V_it_runs": "from the separate reactants to saddle 2", "its_parts_by_ωB97M-V_kJ_per_mol": {"energy_in_a_vacuum": -3.9, "the_continuum": 82.0, "zero_point_energy": 0.7, "thermal_enthalpy": -6.4, "minus_T_times_entropy": 75.2}, "the_same_rise_by_the_structures'_B3LYP-D4_kJ_per_mol": 130.6}, "rates": [{"celsius": 25, "barrier_by_ωB97M-V_kJ_per_mol": 147.6, "log10_of_the_rate_per_second_with_1_mol_per_L_of_etchant_with_its_parts_together": {"ωB97M-V": -13.1, "PBE0-D3(BJ)": -9.6, "r²SCAN-D4": -3.3, "LC-ωPBE-D3(BJ)": -17.8, "ωB97M-V in C-PCM": -11.2}}, {"celsius": 80, "barrier_by_ωB97M-V_kJ_per_mol": 161.0, "log10_of_the_rate_per_second_with_1_mol_per_L_of_etchant_with_its_parts_together": {"ωB97M-V": -10.9, "PBE0-D3(BJ)": -8.0, "r²SCAN-D4": -2.6, "LC-ωPBE-D3(BJ)": -14.9, "ωB97M-V in C-PCM": -9.4}}], "net_reaction": {"about": "That bond's reaction with the neutral reagent, between separate molecules in the continuum with no explicit water, each at 1 mol/L but for water, which is pure. The path's own products may differ from these, as by taking up water. Against eight measured equilibria, ωB97M-V's net reactions are 28 kJ/mol (109%) too favourable for the four in which HF replaces a borate's OH, and 6 (47%) off on average for the rest.", "smiles": "OO + [SiH2]1[SiH]2[SiH2][SiH]3[SiH2][SiH]1[SiH2][SiH]3[SiH2]2 >> O + O[Si]12[SiH2][SiH]3[SiH2][SiH]([SiH2][SiH]1[SiH2]3)[SiH2]2", "free_energy_at_25_C_kJ_per_mol": {"ωB97M-V": -394.5, "PBE0-D3(BJ)": -389.0, "r²SCAN-D4": -391.5, "LC-ωPBE-D3(BJ)": -395.1, "CCSD(T)": -404.3, "ωB97M-V in C-PCM": -392.0}, "energy_without_thermal_terms_by_ωB97M-V_kJ_per_mol": -411.3}, "other_saddles_or_held_points": {"about": "These are the structures' own B3LYP-D4 energies, with no thermal terms, above the reactants' complex. None is on the paths above.", "list": [{"between": ["the reactants' complex", "an adduct"], "is_a_saddle": true, "energy_kJ_per_mol": 36.4, "changing_bonds_ang": ["Si–F 2.12"]}, {"between": ["the reactants' complex", "the products' complex"], "is_a_saddle": true, "energy_kJ_per_mol": 107.6, "changing_bonds_ang": ["Si–H 1.56", "Si–O 1.83", "H–O 1.74", "O–O 1.70", "O–H 1.41", "F–H 1.02"]}, {"between": ["the products' complex", "an adduct"], "is_a_saddle": true, "energy_kJ_per_mol": 120.1, "changing_bonds_ang": ["Si–H 1.58", "H–O 1.49", "O–O 1.74"]}]}, "starts_in_the_search": 7555, "series": ["Si–H on cages cut from silicon, in which what changes is the site", "Si–H on the dimer of a nine-atom cage cut from Si(100) and capped with H with each etchant"], "structures_ang": {"the separate cluster": ["Si 0.179 0.973 -2.211", "Si -1.474 -0.580 -1.582", "Si -2.588 0.202 0.332", "Si -0.836 0.200 1.903", "Si 0.384 2.157 1.434", "Si 1.636 1.467 -0.430", "Si 2.528 -0.532 0.420", "Si 0.584 -1.581 1.232", "Si -0.446 -2.489 -0.679", "H 0.963 0.425 -3.353", "H -0.476 2.228 -2.677", "H -2.379 -0.870 -2.729", "H -3.673 -0.747 0.709", "H -3.185 1.555 0.165", "H -1.294 0.101 3.315", "H 1.299 2.521 2.551", "H -0.507 3.316 1.160", "H 2.668 2.452 -0.860", "H 3.221 -1.360 -0.605", "H 3.495 -0.233 1.513", "H 0.843 -2.577 2.307", "H 0.540 -3.127 -1.593", "H -1.480 -3.500 -0.323"], "the reactants' complex": ["Si -3.542 -2.332 -0.622", "Si -1.575 -3.368 0.149", "Si -0.904 -2.397 2.180", "Si -0.469 -0.186 1.503", "Si -2.610 0.779 1.361", "Si -3.312 0.007 -0.742", "Si -1.429 0.542 -2.039", "Si 0.295 -0.378 -0.732", "H 1.630 0.209 -0.996", "Si 0.215 -2.683 -1.206", "O 1.315 3.328 1.244", "O 0.395 2.824 0.251", "F 3.208 1.634 1.317", "O 3.207 -0.946 1.730", "O 4.019 1.937 -1.106", "O 1.816 3.248 -2.005", "H -3.883 -2.871 -1.969", "H -4.673 -2.667 0.290", "H -1.763 -4.846 0.213", "H -1.941 -2.474 3.245", "H 0.320 -3.087 2.678", "H 0.449 0.532 2.423", "H -2.578 2.267 1.392", "H -3.494 0.314 2.465", "H -4.579 0.623 -1.225", "H -1.475 -0.055 -3.403", "H -1.314 2.019 -2.184", "H -0.003 -2.957 -2.653", "H 1.461 -3.383 -0.787", "H 2.032 2.616 1.292", "H 0.864 3.029 -0.604", "H 2.636 -1.121 2.491", "H 3.168 0.041 1.600", "H 3.735 1.780 -0.157", "H 4.055 1.057 -1.508", "H 2.064 4.174 -2.144", "H 2.659 2.790 -1.741"], "saddle 1": ["Si 3.625 -1.194 -1.957", "Si 1.834 0.262 -2.423", "Si 1.798 1.774 -0.628", "Si 1.055 0.384 1.123", "Si 3.066 -0.622 1.815", "Si 3.349 -2.236 0.133", "Si 1.199 -3.171 0.255", "Si -0.280 -1.280 0.096", "H -1.505 -1.795 0.763", "Si -0.152 -0.983 -2.229", "O -1.871 0.467 0.033", "O -1.526 1.652 -0.736", "F -5.337 0.827 1.412", "O -4.235 0.058 -0.535", "O -1.592 3.513 1.358", "O -2.751 1.271 2.438", "H 3.712 -2.243 -3.014", "H 4.909 -0.437 -1.990", "H 2.036 0.897 -3.758", "H 3.188 2.242 -0.349", "H 0.977 2.985 -0.881", "H 0.373 1.132 2.213", "H 4.182 0.357 1.934", "H 2.938 -1.316 3.130", "H 4.488 -3.166 0.389", "H 1.111 -3.878 1.572", "H 0.994 -4.222 -0.787", "H -1.304 -0.290 -2.864", "H 0.017 -2.288 -2.933", "H -3.178 0.198 -0.326", "H -1.496 2.359 -0.049", "H -4.371 -0.894 -0.659", "H -4.859 0.451 0.513", "H -2.223 4.227 1.180", "H -2.097 2.849 1.889", "H -3.713 1.201 2.278", "H -2.362 0.912 1.592"], "intermediate 1": ["Si -1.675 3.291 -1.981", "Si -1.579 0.944 -2.041", "Si -2.271 0.140 0.053", "Si -0.553 0.914 1.461", "Si -1.051 3.190 1.760", "Si -0.302 4.107 -0.262", "Si 1.773 3.008 -0.301", "Si 1.382 0.570 0.078", "H 2.809 0.379 0.488", "Si 0.681 0.288 -2.153", "O 1.963 -2.200 -0.040", "O 1.022 -1.242 0.541", "F -1.429 -4.279 0.651", "O 0.200 -3.692 -1.458", "O 2.377 -3.924 2.081", "O -0.178 -2.932 2.152", "H -3.087 3.742 -1.800", "H -1.222 3.834 -3.296", "H -2.409 0.430 -3.171", "H -2.346 -1.348 0.039", "H -3.623 0.647 0.429", "H -0.559 0.174 2.758", "H -2.498 3.391 2.058", "H -0.285 3.780 2.898", "H -0.328 5.602 -0.259", "H 2.532 3.404 -1.536", "H 2.547 3.657 0.815", "H 0.743 -1.102 -2.695", "H 1.406 1.152 -3.129", "H 1.359 -2.744 -0.617", "H -0.880 -3.682 1.346", "H -0.265 -3.102 -2.071", "H -0.467 -3.930 -0.776", "H 3.002 -3.548 2.719", "H 2.383 -3.302 1.313", "H 0.179 -2.184 1.582", "H 0.649 -3.430 2.365"], "saddle 2": ["Si -1.573 -4.222 -0.396", "Si -1.654 -3.305 1.763", "Si 0.530 -2.749 2.413", "Si 1.017 -1.018 0.901", "Si 1.553 -2.139 -1.096", "Si -0.581 -2.707 -1.893", "Si -1.706 -0.648 -1.723", "Si -0.967 0.194 0.362", "H -1.452 1.500 1.072", "Si -2.529 -1.124 1.691", "O -0.228 1.755 -0.167", "O 0.937 1.728 -1.387", "F 0.414 3.723 -2.529", "O 0.797 5.628 -0.757", "O 3.050 2.426 0.104", "O 1.018 3.794 1.312", "H -0.811 -5.504 -0.383", "H -2.953 -4.541 -0.863", "H -2.326 -4.256 2.698", "H 1.506 -3.871 2.324", "H 0.529 -2.266 3.824", "H 2.142 -0.156 1.364", "H 2.430 -3.326 -0.885", "H 2.238 -1.243 -2.069", "H -0.572 -3.279 -3.271", "H -1.347 0.211 -2.890", "H -3.182 -0.851 -1.770", "H -2.599 -0.652 3.110", "H -3.940 -1.111 1.194", "H 3.342 1.691 0.666", "H 0.682 2.684 -1.939", "H 0.004 6.185 -0.728", "H 0.617 4.955 -1.466", "H 2.460 2.975 0.681", "H 1.764 1.920 -0.854", "H 0.926 4.523 0.652", "H 0.464 3.076 0.933"], "the products' complex": ["Si 2.073 -3.359 -1.655", "Si 0.534 -3.233 0.120", "Si 1.315 -1.630 1.649", "Si 1.124 0.331 0.362", "Si 3.066 0.305 -0.965", "Si 2.452 -1.247 -2.618", "Si 0.392 -0.315 -3.254", "Si -0.670 -0.050 -1.169", "H -2.423 1.295 -0.435", "Si -1.448 -2.211 -0.622", "O -1.809 1.153 -1.241", "O -2.057 0.216 2.600", "F -3.264 1.552 0.740", "O -0.602 2.304 3.598", "O -0.682 3.748 -0.877", "O -2.011 3.732 1.591", "H 3.360 -3.917 -1.152", "H 1.561 -4.289 -2.701", "H 0.324 -4.586 0.710", "H 2.720 -1.881 2.076", "H 0.460 -1.607 2.866", "H 0.981 1.569 1.175", "H 4.282 -0.082 -0.199", "H 3.322 1.626 -1.605", "H 3.427 -1.357 -3.739", "H -0.387 -1.171 -4.190", "H 0.623 1.003 -3.912", "H -2.057 -2.908 -1.790", "H -2.450 -2.196 0.479", "H -1.027 2.876 -1.157", "H -2.581 0.689 1.893", "H 0.314 2.161 3.316", "H -1.087 1.494 3.297", "H -1.065 3.847 0.025", "H -2.714 -0.173 3.195", "H -1.454 3.358 2.307", "H -2.541 2.953 1.282"]}, "run_times": ["search by a learned potential (OrbMol-v2) plus a model of solvation (37 atoms): 1,388 s on 32 vCPUs (AMD EPYC).", "convergence of saddles, with the descents to their ends, by B3LYP-D4 in C-PCM water, in PySCF, 5 runs (37 atoms): 1,392 to 3,781 s each on 16 vCPUs (AMD EPYC, Intel Xeon).", "relaxation of the lowest candidates by B3LYP-D4 in C-PCM water, in PySCF, 5 runs (23 to 37 atoms): 46 to 1,576 s each on 16 vCPUs (AMD EPYC, Intel Xeon).", "vibrations by B3LYP-D4 in C-PCM water, in PySCF, 12 runs (23 to 37 atoms): 396 to 1,805 s each on 32 vCPUs (AMD EPYC, Intel Xeon).", "def2-TZVPD single points in PySCF, in four functionals in SMD water, and in ωB97M-V also in C-PCM and a vacuum, 7 runs (37 atoms): 1,412 to 2,201 s each on 8 vCPUs (AMD EPYC, Intel Xeon).", "search by a learned potential (OrbMol-v2) plus a model of solvation, 3 runs (14 to 24 atoms): 33 to 355 s each on 16 vCPUs (AMD EPYC).", "relaxation of the lowest candidates by B3LYP-D4 in C-PCM water, in PySCF, 3 runs (3 to 14 atoms): 17 to 152 s each on 4 vCPUs (AMD EPYC).", "vibrations by B3LYP-D4 in C-PCM water, in PySCF, 3 runs (3 to 14 atoms): 7 to 247 s each on 4 vCPUs (AMD EPYC).", "search by a learned potential (OrbMol-v2) plus a model of solvation, 2 runs (3 to 4 atoms): 10 to 60 s each on 4 vCPUs (AMD EPYC).", "def2-TZVPD single points in PySCF, in four functionals in SMD water, and in ωB97M-V also in C-PCM and a vacuum, 5 runs (3 to 24 atoms): 18 to 795 s each on 4 vCPUs (AMD EPYC)."]}